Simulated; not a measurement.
{"formula": "Ti2MoFe5B2", "space_group": "P4/mbm", "property": "Mössbauer parameters", "of": {"nucleus": "57Fe"}, "method": {"name": "r²SCAN", "program": "dft", "known_error": "In our tests its isomer shifts missed 37 measured ones by 0.07 mm/s on average, and its splittings were typically a quarter off, but far more in FeSi, FeP and FeSe and where d orbitals are nearly degenerate."}, "notes": ["The parameters are for atoms at rest. Velocities are for the γ ray of 14.41 keV. The splitting has the sign of eQVzz, for the excited level's tabulated quadrupole moment Q of +160 mb (Stone, IAEA, INDC(NDS)-0833, 2021). A site's number counts its element's sites in the structure's order.", "The isomer shift is against α-iron, at room temperature, from the density at the nucleus by a straight line that is fitted to the measured shifts of 37 sites.", "The remaining notes are on the crystal's structure and ground state.", "r²SCAN puts the magnetic metals Cr, Fe and Co too low in energy beside many of their compounds, so one that has been made can seem unstable, most of all where that element is among its competing phases."], "values": {"sites": {"Fe1": {"isomer_shift_mm_per_s": -0.18, "quadrupole_splitting_mm_per_s": 1.05, "Vzz_1e21_V_per_m2": 6.15, "asymmetry": 0.42, "Vzz_axis": "along c"}, "Fe2": {"isomer_shift_mm_per_s": -0.16, "quadrupole_splitting_mm_per_s": 0.73, "Vzz_1e21_V_per_m2": 4.15, "asymmetry": 0.57, "Vzz_axis": "along c"}}, "mean_isomer_shift_mm_per_s": -0.17}, "structure": {"cell": {"a": 8.631, "c": 2.869}, "sites": [["Ti", "4g", 0.174, 0.674, 0], ["Mo", "2a", 0, 0, 0], ["Fe", "2c", 0, 0.5, 0.5], ["Fe", "8j", 0.0706, 0.2179, 0.5], ["B", "4g", 0.3797, 0.8797, 0]], "relaxed_in": "r²SCAN", "starting_structure": "a calculated one from the Alexandria database"}, "ground_state": {"method": "r²SCAN", "program": "dft", "energy_above_hull_meV_per_atom": 192, "magnetic_order": "none"}, "notes_on_the_results": {"notes": ["By Löwdin's projections, Fe1's d orbitals hold 6.93 electrons, and dxy + dx²−y² − (dxz + dyz)/2 − dz² is +0.14, with z along the axis of Vzz; Fe2's d orbitals hold 6.92 electrons, and dxy + dx²−y² − (dxz + dyz)/2 − dz² is +0.10, with z along the axis of Vzz. These counts move charge from anions to cations, so they compare only between sites with like neighbours, and to about 0.03 electron. A positive imbalance makes Vzz more positive, but uneven p orbitals, which aren't counted, often outweigh it."]}, "run_times": {"this_property": ["r²SCAN single point with electric field gradients (20 atoms, 864 k-points): 33 s on 16 vCPUs (Intel Xeon).", "r²SCAN single point with electric field gradients (20 atoms, 384 k-points): 58 s on 4 vCPUs (Intel Xeon).", "r²SCAN single point (20 atoms, 384 k-points): 73 s on 4 vCPUs (Intel Xeon).", "Together these used 18 vCPU-minutes."]}}